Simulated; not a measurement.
{"property": "core-level binding energies and their shifts (XPS)", "surface": "bare Rh(111)", "species": "BCl3 (boron trichloride), after a reaction on the surface. It is split into BCl2 (bonded to the surface's Rh) and Cl (bonded to the surface's Rh). Within the adsorbate 1 B–Cl bond opened.", "structure_from": "r²SCAN+rVV10 in our DFT code relaxed it, after a search with a learned potential. That search was for the whole adsorbate and met this product on the way, so other products may lie lower, and the barrier to it wasn't calculated. In that functional it lies at -2.60 eV from the clean slab and the free adsorbate.", "series": ["Core levels of the products of the adsorption of chlorinating gases on bare Rh(111), changing the gas", "Core levels of the products of the adsorption of compounds of B on bare Rh(111), changing the ligands", "Core levels of the products of the adsorption of the compounds MCl3 on bare Rh(111), changing the central atom M", "Core levels of the products of the adsorption of BCl3 on the close-packed faces of bare metals, changing the metal"], "slab": "The slab was cut from the bulk crystal, with 4 atomic layers. The lowest 2 are held at the bulk's places. Here its cell has 64 Rh, B and 3 Cl in all, on 0.99 nm², which makes 1.01 of the added species per nm².", "definition": "A binding energy is the energy that takes one electron out of that atom's core shell, with the other electrons relaxed and the nuclei held, as in the main line of an X-ray photoelectron spectrum (XPS). It counts from the Fermi level. For a shift from a gas, the clean face's work function is added. A shift is this line less the other, so that a positive one is a higher binding energy. Its initial-state part is the change in the depth of the shell's Kohn–Sham level without a hole, and its final-state part is the rest, which is negative where the hole is better screened. Satellites, multiplets and vibrations are left out.", "method": "Plane-wave PAW DFT in VASP 6.6.1, in r²SCAN, RPBE and PBEsol, all on that one structure, with a cutoff of 450 eV, real-space projectors, Gaussian smearing of 0.15 eV, a Γ-centred 3×3 mesh, and the Coulomb kernel cut off across the vacuum. The PAW files are Rh, B and Cl_GW. Each energy is the difference of two self-consistent total energies, with and without the hole (ΔSCF). The hole is spherical and has no spin, and the rest of the core is frozen. The runs have no spin. The electron goes to the Fermi level. Our own classical correction, for a charge and its mirror image with the calculated dipole, takes out the repulsion of the hole's periodic images. Charges are Bader's, from critic2, and count the hole's own. They're only a rough guide to a shift, since a hole makes its atom's basin swell, and the border between two atoms of one element moves easily. So a species' gain of Bader electrons overstates what the hole draws from the slab, most of all where its atom is bonded to the surface. A bond here is a distance within about 0.4 Å of the sum of two covalent radii.", "scale": "The calculation gives only differences, so each functional is made to match one measured line of each element, which no shift depends on: B 1s at 199.98 eV in BCl3 gas (as given by Beach, 1985); Cl 2p3/2 at 207.39 eV in HCl gas (as given by Beach, 1985); Rh 3d5/2 at 307.2 eV from the Fermi level in rhodium (as given by the X-Ray Data Booklet).", "known_errors": "Our lab check was on faces of metals, clean and with atoms or small molecules. r²SCAN missed 19 measured shifts of the substrate's own top atoms by 0.07 eV on average, or 20% of their mean size (RPBE by 0.06 eV and PBEsol by 0.06 eV), and by 0.1 at most, and had the right sign in 15 of the 15 of 0.2 eV or more. It missed 34 binding energies by 0.20 eV on average, or 0.05% (RPBE by 0.26 eV and PBEsol by 0.27 eV), and by 0.7 at most. In a change of those from one species or surface to another it missed by 0.29 eV, or 23% of the changes' mean size. That met our own marks. It had no case like this one, with such a species on this sort of substrate, so these values' errors may be larger. On the molecules by which we chose the PAW files, r²SCAN's shifts differed on average from those of all-electron PySCF, whose whole core relaxes, by 0.10 eV for B (3%; 5 molecules; 0.12 eV in the final-state part alone) and 0.09 eV for Cl (3%; 7 molecules; 0.03 eV in the final-state part alone). No all-electron calculation has tested the frozen core of Rh. In tests on Al, Cu or Ru, a line moved by 0.02 eV on average and 0.07 at most with the holes twice as far apart, at the same coverage (6 holes, in PBEsol); by 0.01 eV on average and 0.02 at most with a finer k-mesh (6 holes, in PBEsol); by 0.04 eV on average and 0.14 at most with a cutoff of 600 eV and exact projectors (6 holes, in r²SCAN). At the top of a tall species the holes' distance moved one by 0.11 eV. No thicker slab of a metal was tested. No shift of a surface species from a free molecule was checked against measurements, and such a one also has the error of the face's vacuum level. The lines are for this coverage, and include the field of the species in the other cells. In three PBEsol tests outside metals, a quarter of the coverage moved a line by 0.14 to 0.37 eV, or 14 to 27% of the species' change to the vacuum level. A line also depends on its structure: bonds 0.02 Å shorter moved one molecule's Hf 4f by 0.22 eV.", "substrate": {"about": "Its own lines are of a hole in a supercell of 64 atoms of the bulk crystal, at the slab's calculated lattice. The scales' crystals have lattices of their own, so even a pure metal's line can differ a little from the one that sets its scale.", "binding_energy_eV": {"Rh 3d5/2": {"r²SCAN": 307.22, "RPBE": 307.22, "PBEsol": 307.22}}, "clean_face's_work_function_eV": {"r²SCAN": 5.14, "RPBE": 4.97, "PBEsol": 5.29}, "work_function_with_the_species_in_r²SCAN_eV": 5.11}, "lines": [{"line": "B 1s", "atom": "B1", "which_is": "B in BCl2, bonded to 2 Cl, and to 2 Rh of the surface", "atoms_like_it_with_itself": 1, "bond_lengths_ang": {"Cl": [1.84, 1.86], "surface Rh": [2.07, 2.07]}, "height_over_the_clean_face's_outermost_heavy_atom_ang": 1.6, "binding_energy_eV": {"r²SCAN": 189.87, "RPBE": 190.23, "PBEsol": 190.21}, "shifts": [{"from": "free BCl3's B bonded to 3 Cl", "eV": {"r²SCAN": -4.97, "RPBE": -4.78, "PBEsol": -4.48}, "initial-state_part_in_r²SCAN_eV": -1.38, "final-state_part_in_r²SCAN_eV": -3.59}], "in_r²SCAN": {"bader_charge_without_and_with_the_hole_e": [1.2, 0.05], "species'_gain_of_bader_electrons_with_the_hole": 1.37, "correction_for_the_hole's_images_already_included_eV": 0.0}}, {"line": "Cl 2p3/2", "atom": "Cl2", "which_is": "Cl, bonded to 3 Rh of the surface", "atoms_like_it_with_itself": 1, "bond_lengths_ang": {"surface Rh": [2.41, 2.42, 2.43]}, "height_over_the_clean_face's_outermost_heavy_atom_ang": 1.9, "binding_energy_eV": {"r²SCAN": 198.63, "RPBE": 198.71, "PBEsol": 198.77}, "shifts": [{"from": "free BCl3's Cl bonded to B", "eV": {"r²SCAN": -3.11, "RPBE": -3.1, "PBEsol": -2.81}, "initial-state_part_in_r²SCAN_eV": 0.63, "final-state_part_in_r²SCAN_eV": -3.74}], "in_r²SCAN": {"bader_charge_without_and_with_the_hole_e": [-0.4, -0.01], "species'_gain_of_bader_electrons_with_the_hole": 0.65, "correction_for_the_hole's_images_already_included_eV": -0.01}}, {"line": "Cl 2p3/2", "atom": "Cl3", "which_is": "Cl in BCl2, bonded to B, and to Rh of the surface", "atoms_like_it_with_itself": 2, "bond_lengths_ang": {"B": [1.84], "surface Rh": [2.63]}, "height_over_the_clean_face's_outermost_heavy_atom_ang": 2.6, "binding_energy_eV": {"r²SCAN": 198.83, "RPBE": 198.87, "PBEsol": 198.85}, "shifts": [{"from": "free BCl3's Cl bonded to B", "eV": {"r²SCAN": -2.91, "RPBE": -2.95, "PBEsol": -2.73}, "initial-state_part_in_r²SCAN_eV": 0.26, "final-state_part_in_r²SCAN_eV": -3.17}], "in_r²SCAN": {"bader_charge_without_and_with_the_hole_e": [-0.63, -0.06], "species'_gain_of_bader_electrons_with_the_hole": 0.69, "range_of_the_like_atoms'_initial-state_shifts_from_this_one_eV": [0.0, 0.11], "correction_for_the_hole's_images_already_included_eV": -0.02}}, {"line": "Rh 3d5/2", "atom": "Rh4", "which_is": "surface Rh bonded to 9 Rh, and to Cl of the species", "atoms_like_it_with_itself": 5, "bond_lengths_ang": {"Rh": "2.64 to 2.73", "species Cl": [2.63]}, "height_over_the_clean_face's_outermost_heavy_atom_ang": 0.1, "binding_energy_eV": {"r²SCAN": 306.88, "RPBE": 306.87, "PBEsol": 306.88}, "shifts": [{"from": "the substrate's own line", "eV": {"r²SCAN": -0.34, "RPBE": -0.35, "PBEsol": -0.34}, "initial-state_part_in_r²SCAN_eV": -0.4, "final-state_part_in_r²SCAN_eV": 0.06}], "in_r²SCAN": {"bader_charge_without_and_with_the_hole_e": [0.08, -0.05], "correction_for_the_hole's_images_already_included_eV": 0.0}}, {"line": "Rh 3d5/2", "atom": "Rh5", "which_is": "surface Rh bonded to 9 Rh, and to B of the species", "atoms_like_it_with_itself": 2, "bond_lengths_ang": {"Rh": "2.65 to 2.73", "species B": [2.07]}, "height_over_the_clean_face's_outermost_heavy_atom_ang": 0.0, "binding_energy_eV": {"r²SCAN": 306.85, "RPBE": 306.85, "PBEsol": 306.83}, "shifts": [{"from": "the substrate's own line", "eV": {"r²SCAN": -0.37, "RPBE": -0.37, "PBEsol": -0.39}, "initial-state_part_in_r²SCAN_eV": -0.58, "final-state_part_in_r²SCAN_eV": 0.21}], "in_r²SCAN": {"bader_charge_without_and_with_the_hole_e": [-0.13, -0.23], "range_of_the_like_atoms'_initial-state_shifts_from_this_one_eV": [0.0, 0.09], "correction_for_the_hole's_images_already_included_eV": 0.0}}], "agreement_of_the_functionals": {"shifts_whose_sign_they_agree_on": 5, "shifts_whose_sign_they_disagree_on": 0, "their_mean_span": "0.21 eV, or 9% of the shifts' mean size"}, "clean_face's_top_atoms'_binding_energies_in_r²SCAN_eV": ["Rh bonded to 9 Rh, 0.0 Å deep: 306.79", "Rh bonded to 12 Rh, 2.2 Å deep: 307.41"], "structure": {"about": "In Å, with z along the outward normal. The atoms with lines are numbered, and the rest of the species and the slab's nearest atoms follow.", "cell_ang": [[10.714, 0.0, 0.0], [-5.357, 9.279, 0.0], [0.0, 0.0, 20.0]], "atoms": ["B1 0.00 0.00 0.00", "Cl2 -0.64 -4.29 0.27", "Cl3 -1.33 0.76 1.02", "Rh4 -1.99 1.14 -1.50", "Rh5 -0.65 -1.19 -1.56", "Cl 1.38 -0.82 0.93", "Rh 0.72 1.16 -1.55", "Rh -2.01 -3.48 -1.55", "Rh -0.63 -5.88 -1.55", "Rh 0.75 -3.51 -1.56", "Rh 2.07 -1.19 -1.49", "Rh -3.28 3.44 -1.59", "Rh -1.95 -0.42 -3.74", "Rh -4.65 1.11 -1.59", "Rh -3.28 1.89 -3.71", "Rh 0.71 -0.42 -3.74", "Rh -3.33 -1.19 -1.59", "Rh -0.61 -2.76 -3.76", "Rh -0.62 3.47 -1.59", "Rh -0.61 1.89 -3.74"]}, "run_times": ["the ground state of a slab in VASP, in PBEsol and then RPBE and then r²SCAN (68 atoms): 2,362 s on 16 vCPUs (AMD EPYC).", "a core hole of a slab in VASP, in PBEsol and then RPBE and then r²SCAN, 5 runs (68 atoms): 1,760 to 2,449 s each on 16 vCPUs (AMD EPYC, Intel Xeon)."]}